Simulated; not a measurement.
{"formula": "YRh2Ge", "space_group": "I4/mmm", "property": "electric field gradients and quadrupole couplings", "method": {"name": "r²SCAN", "program": "dft", "known_error": "In our tests on 74 crystals, 83 quadrupole couplings of various elements lay typically 10% from the measured ones, and within 25% four times in five, though small ones can be far off."}, "caution": "Some of these results are doubtful; see the notes after them.", "values": {"sites": null}, "structure": {"cell": {"a": 4.323, "c": 7.075}, "sites": [["Y", "2a", 0, 0, 0], ["Rh", "4d", 0, 0.5, 0.25], ["Ge", "2b", 0, 0, 0.5]], "relaxed_in": "r²SCAN", "starting_structure": "a guess, made by putting other elements into a known structure and scaling its cell"}, "ground_state": {"method": "r²SCAN", "program": "dft", "energy_above_hull_meV_per_atom": 197, "magnetic_order": "none", "kind_of_order_is_decided_in_this_method": false}, "notes_on_the_results": {"notes": ["The gradients are for atoms at rest. Vzz is the tensor's principal value of largest size, in 10²¹ V/m², and η its asymmetry. C_Q is the size of eQVzz/h, for ⁷³Ge, which has spin 9/2 and Q = −196 mb (Stone, IAEA, INDC(NDS)-0833, 2021). None is given as a value, since a gradient at Ge didn't settle.", "The gradient at Ge didn't settle, since its Vzz of about +0.14 changes by 0.05 on a coarser mesh of k-points.", "Vzz at other sites: Y −0.61, Rh +1.64.", "At another element's site that isn't called unsure, a coarser mesh of k-points may change the gradient by up to a quarter, or by 0.04 × 10²¹ V/m² where it is small.", "The remaining notes are on the crystal's structure and ground state.", "The crystal's relaxation began in space group Fm-3m with 4 atoms in the primitive cell, and didn't keep that symmetry.", "The crystal lies 197 meV per atom above another structure of this formula, one from the Materials Project in space group P6_3/mmc.", "A rougher run with a net moment of 1 μB held in the primitive cell lay 6.3 meV per atom lower, so a state with moments probably lies lower."]}, "run_times": {"this_property": ["r²SCAN single point with electric field gradients (8 atoms, 3,072 k-points): 13 s on 16 vCPUs (AMD EPYC).", "r²SCAN single point with electric field gradients (8 atoms, 1,440 k-points): 20 s on 4 vCPUs (AMD EPYC).", "Together these used 4.8 vCPU-minutes."]}}